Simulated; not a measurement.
{"formula": "HgS", "space_group": "P3_221", "property": "electric field gradients and quadrupole couplings", "method": {"name": "r²SCAN+rVV10", "program": "dft", "known_error": "These runs use's own PAW data, which differ from the ground state's."}, "notes": ["The gradients are for atoms at rest. Vzz is the tensor's principal value of largest size. A coupling is the size of eQVzz/h, for the isotope's tabulated quadrupole moment Q (Stone, IAEA, INDC(NDS)-0833, 2021).", "Spin–orbit coupling is left out, which can move the gradients at and beside Hg. In our tests it moved some heavy elements' by next to nothing, and Bi's in Bi₂Se₃ by over half.", "We haven't compared a gradient at Hg with measurement, so the known error doesn't cover it.", "The remaining notes are on the crystal's structure and ground state.", "The gap in r²SCAN+rVV10 is typically 20 to 30% too narrow, by our tests."], "values": {"sites": {"Hg": {"Vzz_1e21_V_per_m2": -60.3, "asymmetry": 0.08, "Vzz_axis": "towards a neighbouring S", "isotope": "201Hg", "quadrupole_coupling_size_MHz": 564, "highest_NQR_line_MHz": 282}, "S": {"Vzz_1e21_V_per_m2": -13.0, "asymmetry": 0.48, "isotope": "33S", "quadrupole_coupling_size_MHz": 21.8, "highest_NQR_line_MHz": 11.3}}}, "structure": {"cell": {"a": 4.161, "c": 9.533}, "sites": [["Hg", "3a", 0.277, 0, "2/3"], ["S", "3b", 0.5075, 0, "1/6"]], "relaxed_in": "r²SCAN+rVV10", "starting_structure": "a measured one from the Crystallography Open Database"}, "ground_state": {"method": "r²SCAN+rVV10", "program": "dft", "energy_above_hull_meV_per_atom": 0, "magnetic_order": "none"}, "notes_on_the_results": {"notes": ["Among the atoms of Hg, Vzz lies along 3 different directions."]}, "run_times": {"this_property": ["r²SCAN+rVV10 single point with electric field gradients (6 atoms, 300 k-points): 30 s on 4 vCPUs (Intel Xeon)."]}}